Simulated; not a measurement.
{"formula": "Pd8CuAu3", "space_group": "P1", "property": "relaxed structure and formation energy", "method": {"name": "r²SCAN", "program": "dft", "known_error": "On alloys and other crystals with few anions or none in our tests, it missed measured formation enthalpies by 0.05 eV per atom and volumes by 1.5% on average. Its competing phases and elements may have used any of our builds. Put on one zero, their energies agreed within 0.13 meV per atom in nine of ten, but about one magnetic run in fifty ended in another state."}, "notes": ["A learned potential took the relaxation's first steps, and DFT finished it. No distortion of lower symmetry was looked for, except any that an order of spins or orbitals brings, so the crystal may be unstable against one.", "The values with spin–orbit coupling rest on a further run, with no atom moved and the spins started along c. All the others leave it out.", "The hull is built from a list of measured and predicted phases of these elements, in the same method. Most of those were relaxed by a learned potential and then loosely by DFT, which in a few left the potential's cell as it was.", "In our tests the cohesive energies of 22 transition metals missed by 0.4 eV per atom on average, and a compound carries its elements' errors in proportion.", "The states at the Fermi level are averaged over about 0.1 eV.", "A label such as Pd1 counts that element's sites, in the structure's order.", "The formation energy is relative to fcc Pd (ferromagnetic in r²SCAN, unlike the real metal; the moments lower that metal by about 10 meV per Pd atom), fcc Cu and fcc Au.", "Our list of phases has no other structure of this formula, so none was compared."], "caution": "Some of these results are doubtful; see the notes after them.", "values": {"formation_energy_eV_per_atom": -0.059, "energy_above_hull_meV_per_atom": 18, "cohesive_energy_eV_per_atom": 3.97, "band_gap_eV": 0.0, "states_at_fermi_level_per_eV_per_atom": 1.07, "unenhanced_sommerfeld_coefficient_mJ_per_K2_per_mol_of_atoms": 2.53, "density_g_per_cm3": 13.6, "volume_Å3_per_atom": 15.32, "magnetic_order": "ferromagnetic", "kind_of_order_is_decided_in_this_method": false, "net_moment_μB_per_formula_unit": 1.42, "formation_energy_with_spin_orbit_eV_per_atom": -0.066, "band_gap_with_spin_orbit_eV": 0.0, "states_at_fermi_level_with_spin_orbit_per_eV_per_atom": 1.15, "dimensions_of_bonding": 3, "is_polar": true, "nearest_neighbours_Å": {"Cu–Au": 2.71, "Pd–Pd": 2.71}, "neighbours": {"Pd1, Pd6 and Pd8": "3 Au at 2.74 to 2.83 Å, 8 Pd at 2.72 to 2.87 Å and 1 Cu at 2.74 to 2.82 Å [cuboctahedron]", "Pd2 and Pd7": "7 Pd at 2.73 to 2.87 Å, 1 Cu at 2.75 to 2.77 Å and 4 Au at 2.76 to 2.84 Å [cuboctahedron]", "Pd3": "8 Pd at 2.71 to 2.81 Å, 2 Cu at 2.74 and 2.79 Å and 2 Au at 2.77 and 2.81 Å [cuboctahedron]", "Pd4": "7 Pd at 2.78 to 2.82 Å and 5 Au (1 at 2.80, 2 at 2.81 and 2 at 2.82 Å) [cuboctahedron]", "Pd5": "7 Pd at 2.71 to 2.82 Å, 2 Cu at 2.76 and 2.79 Å and 3 Au (2 at 2.79 and 1 at 2.80 Å) [cuboctahedron]", "Cu": "3 Au (1 at 2.71 and 2 at 2.76 Å) and 9 Pd at 2.74 to 2.82 Å [cuboctahedron]", "Au1, Au2 and Au3": "9 Pd at 2.74 to 2.84 Å, 1 Cu at 2.71 to 2.76 Å and 2 Au at 2.81 to 2.88 Å [cuboctahedron]"}, "lowest_mixture_of_other_formulas": [{"formula": "Pd12CuAu3", "space_group": "P4/mmm", "share_of_atoms": 0.667, "formation_energy_eV_per_atom": -0.057, "structure_is_from": "Alexandria"}, {"formula": "PdAu", "space_group": "I4_1/amd", "share_of_atoms": 0.25, "formation_energy_eV_per_atom": -0.111, "structure_is_from": "our own calculations"}, {"formula": "PdCu", "space_group": "Pm-3m", "share_of_atoms": 0.083, "formation_energy_eV_per_atom": -0.124, "structure_is_from": "the Materials Project"}], "energy_above_that_mixture_meV_per_atom": 18}, "structure": {"cell": {"a": 4.832, "b": 6.256, "c": 6.83, "alpha": 68.2, "beta": 89.98, "gamma": 74.78}, "sites": [["Pd", "1a", 0, 0, 0], ["Pd", "1a", 0.0723, 0.2551, 0.5771], ["Pd", "1a", 0.167, 0.4976, 0.1688], ["Pd", "1a", 0.2451, 0.7521, 0.7504], ["Pd", "1a", 0.3233, 0.0116, 0.3277], ["Pd", "1a", 0.4171, 0.2502, 0.9213], ["Pd", "1a", 0.4935, 0.505, 0.4955], ["Pd", "1a", 0.5782, 0.7478, 0.0859], ["Cu", "1a", 0.7433, 0.2563, 0.2486], ["Au", "1a", 0.6563, 0.0104, 0.6623], ["Au", "1a", 0.8303, 0.4945, 0.842], ["Au", "1a", 0.9099, 0.7608, 0.4103]], "relaxed_in": "r²SCAN", "before_relaxation": {"source": "a calculated one from the Alexandria database", "space_group": "P1", "cell": {"a": 4.885, "b": 6.333, "c": 6.909, "alpha": 68.23, "beta": 89.99, "gamma": 74.79}, "sites": [["Pd", "1a", 0, 0, 0], ["Pd", "1a", 0.0729, 0.2549, 0.5771], ["Pd", "1a", 0.1672, 0.4979, 0.1683], ["Pd", "1a", 0.2454, 0.7524, 0.7503], ["Pd", "1a", 0.3234, 0.0115, 0.3277], ["Pd", "1a", 0.4169, 0.2506, 0.9212], ["Pd", "1a", 0.493, 0.5056, 0.4955], ["Pd", "1a", 0.578, 0.7491, 0.0851], ["Cu", "1a", 0.7433, 0.2574, 0.2481], ["Au", "1a", 0.6566, 0.0108, 0.6621], ["Au", "1a", 0.8306, 0.4949, 0.8414], ["Au", "1a", 0.9099, 0.7603, 0.4103]]}}, "notes_on_the_results": {"notes": ["The magnetic order is undecided, since the lowest states are too close to rank with confidence. DFT often gives a metal weak moments that the real one lacks, so this one's may not be real."]}, "run_times": {"relaxation_and_ground_state": ["The learned potential PET-MAD, first guess at the structure, which DFT may not use (12 atoms): 11 s on 4 vCPUs (Intel Xeon).", "r²SCAN single point (12 atoms, 48 k-points, spin-polarised): 47 s on 4 vCPUs (AMD EPYC).", "r²SCAN single point, 12 runs (12 atoms): from 14 s (180 k-points, light settings) to 1.8 min (560 k-points, spin-polarised) on 16 vCPUs, summing to 6.5 min.", "r²SCAN relaxation, 3 runs (12 atoms): from 49 s (560 k-points, 5 steps) to 2.0 min (560 k-points, spin-polarised, 4 steps) on 16 vCPUs (AMD EPYC), summing to 3.9 min.", "r²SCAN single point with band energies, 2 runs (12 atoms, 560 k-points, spin-polarised): 99 s (bands at 333 k-points) and 2.5 min (bands at 332 k-points) on 16 vCPUs (AMD EPYC).", "r²SCAN single point with density of states (12 atoms, 120 k-points, 960-point k-mesh for the density of states, spin-polarised): 83 s on 16 vCPUs (AMD EPYC).", "r²SCAN+SOC single point with density of states (12 atoms, 120 k-points, 960-point k-mesh for the density of states): 5.7 min on 16 vCPUs (AMD EPYC).", "Together these used 5.8 vCPU-hours."]}}